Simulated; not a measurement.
{"formula": "ZnGeAs2", "space_group": "I-42d", "property": "Seebeck coefficient against doping and temperature", "of": {"carriers": "electrons"}, "method": {"name": "Boltzmann equation at a constant relaxation time, on r²SCAN's bands with spin–orbit coupling", "program": "The DFT code and BoltzTraP2 26.3.1", "known_error": "In our tests on 18 doped crystals with gaps under 1 eV in r²SCAN, it missed 76 measured coefficients by 24 μV/K in the median, and nine in ten by under 100."}, "notes": ["BoltzTraP2 interpolated the bands from 182 k-points that symmetry leaves distinct, and misses further points near the edges by about 2 meV.", "The undoped values hang on the gap, and the coefficient above all on the assumption that electrons and holes have the same relaxation time. At 300 and 600 K they hold only for a perfect crystal, since a real one's defects can outnumber so few carriers. At 300 K the coefficient can be tens of μV/K off, since the sums count no state over 18 kT from the Fermi level.", "Each mass is that of one parabolic band with as many electrons and the same conductivity or Seebeck coefficient. Those are of the electrons alone, and count the undoped crystal's own among them.", "The values without an axis are for grains of all orientations side by side.", "While one sign of carrier conducts, the coefficient depends on how the relaxation time changes with energy, and not on its length. The second set of values has scattering in proportion to the density of states, which in doped crystals missed measurements by more, nearly always falling short, and sometimes had the wrong sign.", "Doping only moves the Fermi level in the static crystal's bands, which is crude at 10²¹ per cm³. Phonon drag and polarons are left out, and whether the crystal can be so doped or so heated isn't calculated."], "caution": "Some of these results are doubtful; see the notes after them.", "structure": {"cell": {"a": 5.672, "c": 11.203}, "sites": [["Zn", "4a", 0, 0, 0], ["Ge", "4b", 0, 0, 0.5], ["As", "8d", 0.2509, 0.25, 0.125]], "relaxed_in": "r²SCAN", "starting_structure": "a measured one from the Crystallography Open Database"}, "values": {"net_doping_per_cm3": [1e+18, 1e+19, 1e+20, 1e+21], "seebeck_coefficient_microvolt_per_K": {"300 K": [-124, -73, -85, null], "600 K": [-257, -178, -147, null], "900 K": [-364, -288, -198, null]}, "seebeck_coefficient_with_scattering_by_density_of_states_microvolt_per_K": {"300 K": [-71, 30, 5, null], "600 K": [-149, -12, 57, null], "900 K": [-228, -76, 38, null]}, "seebeck_coefficient_by_axis_microvolt_per_K": {"a": {"300 K": [-124, -74, -85, null], "600 K": [-259, -181, -147, null], "900 K": [-367, -290, -199, null]}, "c": {"300 K": [-123, -71, -84, null], "600 K": [-254, -174, -146, null], "900 K": [-359, -283, -195, null]}}, "conductivity_over_relaxation_time_1e18_per_ohm_m_s": {"300 K": [0.5, 3.0, 15, null], "600 K": [0.37, 2.4, 15, null], "900 K": [0.28, 1.9, 13, null]}, "conductivity_over_relaxation_time_by_axis_1e18_per_ohm_m_s": {"a": {"300 K": [0.49, 2.9, 15, null], "600 K": [0.36, 2.4, 15, null], "900 K": [0.28, 1.9, 13, null]}, "c": {"300 K": [0.54, 3.1, 15, null], "600 K": [0.39, 2.5, 15, null], "900 K": [0.29, 1.9, 13, null]}}, "undoped_seebeck_coefficient_microvolt_per_K": {"300 K": -671, "600 K": -337, "900 K": -232}, "undoped_seebeck_coefficient_with_scattering_by_density_of_states_microvolt_per_K": {"300 K": -889, "600 K": -436, "900 K": -294}, "undoped_seebeck_coefficient_by_axis_microvolt_per_K": {"a": {"300 K": -691, "600 K": -338, "900 K": -234}, "c": {"300 K": -636, "600 K": -333, "900 K": -227}}, "undoped_conductivity_over_relaxation_time_1e18_per_ohm_m_s": {"300 K": 2.4e-05, "600 K": 0.013, "900 K": 0.15}, "undoped_conductivity_over_relaxation_time_by_axis_1e18_per_ohm_m_s": {"a": {"300 K": 2.3e-05, "600 K": 0.013, "900 K": 0.14}, "c": {"300 K": 2.6e-05, "600 K": 0.014, "900 K": 0.15}}, "undoped_carriers_of_each_sign_per_cm3": {"300 K": 36000000000000.0, "600 K": 2.8e+16, "900 K": 4.9e+17}, "fermi_level_above_the_conduction_band_bottom_eV": {"300 K": [0.07, 0.24, 0.38, null], "600 K": [0.01, 0.17, 0.35, null], "900 K": [-0.09, 0.09, 0.3, null]}, "conductivity_mass_in_electron_masses": {"300 K": [0.056, 0.095, 0.19, null], "600 K": [0.076, 0.12, 0.19, null], "900 K": [0.12, 0.15, 0.21, null]}, "seebeck_mass_in_electron_masses": {"300 K": [0.047, 0.12, 0.64, null], "600 K": [0.078, 0.18, 0.64, null], "900 K": [0.21, 0.31, 0.68, null]}, "highest_power_factor_over_relaxation_time_1e10_W_per_m_K2_s": {"300 K": 11, "600 K": 39, "900 K": 74}, "doping_at_that_power_factor_per_cm3": {"300 K": 2e+20, "600 K": 4e+20, "900 K": 5e+20}, "seebeck_coefficient_at_that_power_factor_microvolt_per_K": {"300 K": -69, "600 K": -90, "900 K": -120}, "with_a_coefficient_of_at_least_100_microvolt_per_K": {"highest_power_factor_over_relaxation_time_1e10_W_per_m_K2_s": {"300 K": 8.0, "600 K": 39}, "doping_at_that_power_factor_per_cm3": {"300 K": 4e+19, "600 K": 3e+20}, "seebeck_coefficient_at_that_power_factor_microvolt_per_K": {"300 K": -100, "600 K": -101}}, "gap_of_these_bands_eV": 0.53}, "ground_state": {"method": "r²SCAN", "program": "dft", "energy_above_hull_meV_per_atom": 0, "magnetic_order": "none"}, "notes_on_the_results": {"notes": ["The undoped crystal's own electrons and holes change the coefficient by 10 μV/K or more up to 10¹⁸ per cm³ at 900 K, and the second set's often at heavier doping and lower temperature too. Those values hang on the gap, and on giving electrons and holes the same relaxation time. r²SCAN usually makes a gap too narrow. HSE06 gives these bands a gap of 0.96 eV.", "The bands have a gap of 0.53 eV, against a gap of 0.60 eV without spin–orbit coupling.", "Within 0.3 eV of their bottom, the conduction bands have minima at Γ (one valley) and at the zone-boundary point k = (0.5, 0.5, 0) (2 valleys, 0.28 eV higher). Here k is in the reciprocal axes of the conventional cell. Valleys with a barrier of under 15 meV between them count as one.", "A null Seebeck coefficient at one doping is where the Fermi level would lie over 0.5 eV beyond the gap, which wasn't calculated.", "The highest power factor is sought among the dopings of 10¹⁷ to 10²¹ per cm³ that give the coefficient the carriers' own sign, and leave the Fermi level within 0.5 eV of the gap. At 600 and 900 K it is still rising at one of those limits. At 300 and 600 K its coefficient is under 100 μV/K in size, so the carriers' own conduction of heat would leave a poor thermoelectric.", "The remaining notes are on the crystal's structure and ground state.", "Only estimates put some other structures of this formula higher, so one may still be lower. They rest partly on a stored DFT result in the DFT code's r²SCAN+rVV10, shifted by a fit to the scale of the DFT code's r²SCAN, and partly on a structure that a learned potential relaxed, and DFT didn't.", "At its size, the gap in r²SCAN is typically 20 to 40% too narrow, by our tests, and can be under half the real one."]}, "run_times": {"this_property": ["r²SCAN+SOC single point with band energies, 4 runs (8 atoms, 5×5×5 k-mesh): from 21 s (bands at 16 k-points) to 55 s (bands at 87 k-points) on 16 vCPUs, summing to 2.9 min.", "BoltzTraP2, band interpolation and Boltzmann transport (8 atoms, 14 bands, 182 irreducible k-points): 11 s on 4 vCPUs (AMD EPYC).", "BoltzTraP2, band interpolation and search for valleys (8 atoms, 14 bands, 182 irreducible k-points): 10 s on 4 vCPUs (AMD EPYC).", "Together these used 47 vCPU-minutes."]}}